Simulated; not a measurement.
{"formula": "Sr2RhPt3Ge4", "space_group": "P-4m2", "property": "orbital make-up of the electronic states", "method": {"name": "r²SCAN, with Löwdin's projections of the states", "program": "our DFT code", "known_error": "In our tests on 61 crystals, our DFT code and VASP agreed within 0.05 eV on a centre and 1 point on a share nine times in ten, but another choice of orbitals often changes a share by 10 to 60% of itself, and typically moves a centre by 0.1 eV, or by 0.3 for an early metal's d and 0.7 for a metal's p."}, "notes": ["Our DFT code projects the states on free atoms' orbitals, made orthogonal by Löwdin's method, and our own script averages over energy, so counts and shares are approximate.", "A shell's centre is the mean energy of the middle 80% of its filled states, over all its element's atoms, and its marks are the means around their 10% and 90% points. Its count includes its share of the bonds, so a formally empty shell has one too.", "Energies are from the Fermi level, and states are counted down to −12 eV, or −17 for Ge 4s and Ge 4p. A shell may have gaps between its marks, so its centre is a mean and needn't be a level. Weight in a distant band can pull a mark far out, and the centre too.", "Densities of states are of both spins, and are converged to about 5%, except beside narrow peaks and in dips. Those at the Fermi level are averaged over about 0.1 eV, so beside a steep edge they take in its tail.", "The rest of the states lies in shells that aren't named, such as most elements' outer s, or in no orbital, as between the atoms. Most metals' empty p shells aren't projected on, so their neighbours' counts and shares take in part of that weight.", "The empty d shell of Sr is projected on for the shares, and not for the counts.", "The d shell of Sr is wide enough to take in part of the neighbours' states, so its weight at the Fermi level can be too high.", "These states are calculated without spin–orbit coupling, which would split Pt 5d."], "caution": "The crystal's structure or ground state is in some doubt; see the notes after the results.", "structure": {"cell": {"a": 4.328, "c": 10.331}, "sites": [["Sr", "2g", 0, 0.5, 0.2534], ["Rh", "1a", 0, 0, 0], ["Pt", "1b", 0.5, 0.5, 0], ["Pt", "2g", 0, 0.5, 0.6263], ["Ge", "1c", 0.5, 0.5, 0.5], ["Ge", "1d", 0, 0, 0.5], ["Ge", "2g", 0, 0.5, 0.8735]], "relaxed_in": "r²SCAN", "starting_structure": "a calculated one from the Alexandria database"}, "values": {"filled_shells": {"Rh 4d": {"electrons_per_atom": 8.5, "centre_eV": -2.7, "lower_mark_eV": -4.8, "upper_mark_eV": -1.3}, "Pt 5d": {"electrons_per_atom": 9.0, "centre_eV": -3.91, "lower_mark_eV": -5.7, "upper_mark_eV": -2.0}, "Ge 4s": {"electrons_per_atom": 1.5, "centre_eV": -9.03, "lower_mark_eV": -10.9, "upper_mark_eV": -2.6}, "Ge 4p": {"electrons_per_atom": 3.0, "centre_eV": -3.66, "lower_mark_eV": -6.4, "upper_mark_eV": -0.6}}, "states_at_the_fermi_level_per_eV_per_atom": 0.45, "mean_states_per_eV_per_atom_in_ranges_from_the_fermi_level": {"−1.5 to 0 eV": 0.44, "−0.3 to 0 eV": 0.48, "0 to 0.3 eV": 0.47, "0 to 1.5 eV": 0.42}, "shares_at_the_fermi_level_percent": {"Ge 4p": 35, "Pt 5d": 20, "Rh 4d": 17, "Sr 4d": 17, "Ge 4s": 4, "the rest": 7}, "states_at_the_fermi_level_per_eV_per_atom_of_its_element": {"Sr 4d": 0.38, "Rh 4d": 0.78, "Pt 5d": 0.3, "Ge 4s": 0.042, "Ge 4p": 0.39}}, "ground_state": {"method": "r²SCAN", "program": "our DFT code", "energy_above_hull_meV_per_atom": 13, "magnetic_order": "ferromagnetic", "kind_of_order_is_decided_in_this_method": false}, "notes_on_the_results": {"notes": ["Within 1.5 eV of the Fermi level the density of states, per eV and atom and averaged over about 0.1 eV, is highest (0.51) at −0.45 eV. Within 1.5 eV of the Fermi level it is lowest (0.22) at the upper end of that range.", "The remaining notes are on the crystal's structure and ground state.", "The magnetic order is undecided, since the lowest states are too close to rank with confidence. DFT often gives a metal weak moments that the real one lacks, so this one's may not be real."]}, "run_times": {"this_property": ["Our DFT code, r²SCAN single point with density of states, 4 runs (10 atoms, 1,575-point k-mesh for the density of states, spin-polarised): from 72 s (256 k-points) to 1.9 min (1,014 k-points) on 16 vCPUs (AMD EPYC), summing to 5.7 min.", "Of these, the runs added for the analysis of the shells (methods run: r²SCAN) used 41 vCPU-minutes.", "Of these, the runs added for the analysis of the Fermi level (methods run: r²SCAN) used 50 vCPU-minutes.", "A calculation may also rest on runs that weren't added for it."]}}